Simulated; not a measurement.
{"formula": "La2Mg3Ga2", "space_group": "C2/m", "property": "electric field gradients and quadrupole couplings", "method": {"name": "r²SCAN", "program": "dft", "known_error": "In our tests on 74 crystals, 83 quadrupole couplings of various elements lay typically 10% from the measured ones, and within 25% four times in five, though small ones can be far off."}, "notes": ["The gradients are for atoms at rest. Vzz is the tensor's principal value of largest size. A coupling is the size of eQVzz/h, for the isotope's tabulated quadrupole moment Q (Stone, IAEA, INDC(NDS)-0833, 2021). A site's number counts its element's sites in the structure's order."], "caution": "Some of these results are doubtful; see the notes after them.", "values": {"sites": {"La": {"Vzz_1e21_V_per_m2": 7.27, "asymmetry": 0.97, "isotope": "139La", "quadrupole_coupling_size_MHz": 36.2, "highest_NQR_line_MHz": 6.98}, "Mg1": {"Vzz_1e21_V_per_m2": -1.61, "asymmetry": 0.18, "isotope": "25Mg", "quadrupole_coupling_size_MHz": 7.73, "highest_NQR_line_MHz": 2.3}, "Mg2": {"Vzz_1e21_V_per_m2": 0.61, "asymmetry": 0.35, "isotope": "25Mg", "quadrupole_coupling_size_MHz": 2.95, "highest_NQR_line_MHz": 0.864}, "Ga": {"Vzz_1e21_V_per_m2": 8.95, "asymmetry": 0.04, "Vzz_axis": "at 56° to its shortest bond (to Mg)", "isotope": "69Ga", "quadrupole_coupling_size_MHz": 37.0, "highest_NQR_line_MHz": 18.5}}}, "structure": {"cell": {"a": 11.015, "b": 4.598, "c": 7.202, "beta": 101.61}, "sites": [["La", "4i", 0.3822, 0, 0.6261], ["Mg", "2a", 0, 0, 0], ["Mg", "4i", 0.3109, 0, 0.1215], ["Ga", "4i", 0.0993, 0, 0.6767]], "relaxed_in": "r²SCAN", "starting_structure": "a calculated one from the Alexandria database"}, "ground_state": {"method": "r²SCAN", "program": "dft", "energy_above_hull_meV_per_atom": 83, "magnetic_order": "none"}, "notes_on_the_results": {"notes": ["By Löwdin's projections, Ga's p orbital along the axis of Vzz holds 0.86 electrons, and the two across it 1.03 each on average. These counts move charge from anions to cations, so they compare only between sites with like neighbours, and to about 0.03 electron. In our tests an imbalance of under 0.2 electron followed the gradient poorly.", "At La, Mg1 and Mg2, a coarser mesh of k-points may change the gradient by up to a quarter, or by 0.04 × 10²¹ V/m² where it is small.", "Where the asymmetry is near 1, Vzz's sign and axis say little."]}, "run_times": {"this_property": ["r²SCAN single point with electric field gradients, 2 runs (7 atoms): 17 s (1,296 k-points) and 30 s (2,400 k-points) on 16 vCPUs (AMD EPYC).", "r²SCAN single point (7 atoms, 576 k-points): 10 s on 16 vCPUs (AMD EPYC).", "Together these used 15 vCPU-minutes."]}}